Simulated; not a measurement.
{"formula": "K4Nb6O17", "space_group": "Pnma", "property": "a calculation that gave no result", "of": "the optical frequencies, with the atoms that move in each", "method": {"name": "lattice dynamics at Γ, starting from the crystal as relaxed in B3LYP", "program": "our DFT code", "in_general": "The harmonic frequencies at the zone centre of the primitive cell are calculated in the ground state's own method and magnetic order, for a metal or an insulator. They leave out the longitudinal shift, anharmonicity and the rest of the zone, so they can't show that a crystal is stable. Against 15 or more crystals' measurements, r²SCAN's and HSE06's highest frequency was typically 2 or 3% off, more if soft. Our DFT code gives the force constants, or VASP the forces on displaced atoms, from which our own scripts take them. The scripts impose the crystal's symmetry and the acoustic sum rule, and find the modes."}, "notes": ["Its times may leave out other runs that it had begun."], "structure": {"cell": {"a": 33.736, "b": 7.851, "c": 6.554}, "sites": [["K", "4c", 0.0182, 0.25, 0.2291], ["K", "4c", 0.0813, 0.25, 0.6674], ["K", "4c", 0.2185, 0.25, 0.3209], ["K", "4c", 0.2808, 0.25, 0.8244], ["Nb", "4c", 0.4056, 0.25, 0.3483], ["Nb", "4c", 0.4504, 0.25, 0.806], ["Nb", "8d", 0.1258, 0.0074, 0.224], ["Nb", "8d", 0.1735, 0.0026, 0.7776], ["O", "4c", 0.0016, 0.25, 0.6367], ["O", "4c", 0.1198, 0.25, 0.2015], ["O", "4c", 0.1681, 0.25, 0.7597], ["O", "4c", 0.3436, 0.25, 0.2695], ["O", "4c", 0.3809, 0.25, 0.6846], ["O", "4c", 0.4297, 0.25, 0.0989], ["O", "4c", 0.4539, 0.25, 0.5036], ["O", "8d", 0.0689, 0.5125, 0.2972], ["O", "8d", 0.1084, 0.5137, 0.8984], ["O", "8d", 0.1488, 0.0026, 0.4791], ["O", "8d", 0.1778, 0.5005, 0.0746], ["O", "8d", 0.2235, 0.5232, 0.6997]], "relaxed_in": "B3LYP", "starting_structure": "a measured one from the Crystallography Open Database"}, "notes_on_the_results": {"notes": ["It was stopped before it finished."]}, "run_times": {"this_calculation": ["Our DFT code, B3LYP DFPT Γ-point phonons with their ground state, unfinished (108 atoms, 9 k-points): 18 h on 32 vCPUs (Intel Xeon)."]}}